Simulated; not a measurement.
{"series": "Loss of Me from SeMeZ as a radical, in the gas", "what_changes": "the ligand Z, which stays", "about": "These values are gathered from the members' own records, and the series may have further members that aren't given here. A pair of members is compared in the methods that have both. The methods disagree on it if two put it in opposite orders, each by more than any stated margin, and it's otherwise too close to tell if one is within that margin. Signs are counted likewise. A percentage is null where the mean size is within the margin. Agreement between methods doesn't show that they're right.", "quantities": [{"quantity": "the reaction's enthalpy at 298 K, in kJ/mol", "methods_and_checks": ["Single points, in Gaussian bases, on PBE0-D3(BJ) structures, with shared vibrational and spin–orbit terms. CCSD(T) is in a triple-zeta basis, with MP2's correction to quadruple zeta. A member may never have been made. The check that follows covers only the members that are marked as within it. On 36 measured main-group bond enthalpies (nearly all to H, halogens or alkyls, and none of them to Ga or In), ωB97M-V is off by a mean of 10 kJ/mol (3.1%), and passes the marks that were set beforehand."], "members": [{"member": "SeHMe (Z = H)", "note": "It's within the check.", "ωB97M-V": 261.2, "PBE0-D3(BJ)": 263.4, "r²SCAN-D4": 247.5, "ωB97M(2)": 269.6, "CCSD(T)": 262.4}, {"member": "SeMe2 (Z = Me)", "note": "It's within the check.", "ωB97M-V": 257.3, "PBE0-D3(BJ)": 257.8, "r²SCAN-D4": 241.9, "ωB97M(2)": 266.2, "CCSD(T)": 259.5}, {"member": "SeMeCl (Z = Cl)", "note": "It's within the check.", "ωB97M-V": 256.5, "PBE0-D3(BJ)": 255.8, "r²SCAN-D4": 239.7, "ωB97M(2)": 264.1, "CCSD(T)": 257.6}], "agreement": {"margin": 4.0, "all methods": {"on_each_member's_sign": {"agree": 3, "disagree": 0}, "on_each_pair's_order": {"agree": 1, "disagree": 0, "too_close_to_tell": 2}}, "PBE0-D3(BJ) against ωB97M-V": {"on_each_member's_sign": {"agree": 3, "disagree": 0}, "on_each_pair's_order": {"agree": 1, "disagree": 0, "too_close_to_tell": 2}, "mean_difference": 0.667, "mean_absolute_difference_as_percent_of_the_mean_size": 0.4, "mean_absolute_difference_in_changes_between_members_as_percent_of_their_mean_size": null}, "r²SCAN-D4 against ωB97M-V": {"on_each_member's_sign": {"agree": 3, "disagree": 0}, "on_each_pair's_order": {"agree": 1, "disagree": 0, "too_close_to_tell": 2}, "mean_difference": -15.3, "mean_absolute_difference_as_percent_of_the_mean_size": 5.9, "mean_absolute_difference_in_changes_between_members_as_percent_of_their_mean_size": null}, "ωB97M(2) against ωB97M-V": {"on_each_member's_sign": {"agree": 3, "disagree": 0}, "on_each_pair's_order": {"agree": 1, "disagree": 0, "too_close_to_tell": 2}, "mean_difference": 8.3, "mean_absolute_difference_as_percent_of_the_mean_size": 3.2, "mean_absolute_difference_in_changes_between_members_as_percent_of_their_mean_size": null}, "CCSD(T) against ωB97M-V": {"on_each_member's_sign": {"agree": 3, "disagree": 0}, "on_each_pair's_order": {"agree": 1, "disagree": 0, "too_close_to_tell": 2}, "mean_difference": 1.5, "mean_absolute_difference_as_percent_of_the_mean_size": 0.6, "mean_absolute_difference_in_changes_between_members_as_percent_of_their_mean_size": null}}}, {"quantity": "the length of the bond that breaks, in Å", "methods_and_checks": ["Relaxed in PBE0-D3(BJ), in the DFT code. On 33 measured gas-phase bond lengths, PBE0-D3(BJ) is off by a mean of 0.009 Å (0.5%), and passes the marks that were set beforehand."], "members": [{"member": "SeHMe (Z = H)", "PBE0-D3(BJ)": 1.948}, {"member": "SeMe2 (Z = Me)", "PBE0-D3(BJ)": 1.94}, {"member": "SeMeCl (Z = Cl)", "PBE0-D3(BJ)": 1.932}]}]}